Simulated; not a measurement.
{"series": "Ru(CH2CHCHCH2)* + O* → Ru* + CH2CHCHCH2O*, on the clean faces of conductors", "what_changes": "the face", "about": "These values are gathered from the members' own records, and the series may have further members that aren't given here. A pair of members is compared in the methods that have both. The methods disagree on it if two put it in opposite orders, each by more than any stated margin, and it's otherwise too close to tell if one is within that margin. Signs are counted likewise. A percentage is null where the mean size is within the margin. Agreement between methods doesn't show that they're right.", "quantities": [{"quantity": "the reaction's energy, in eV", "methods_and_checks": ["Plane-wave PAW DFT. rev-vdW-DF2 made the structures and vibrations, from starts that learned potentials proposed, and r²SCAN+rVV10, optB88-vdW and RPBE are single points on those structures. optB88-vdW is close kin to rev-vdW-DF2, so their agreement shows little, and RPBE has no dispersion, so it binds large fragments too weakly. A star marks what is adsorbed. Each fragment is alone in its cell on a clean face, where a film that grows is crowded and rough. Energies are electronic, with no zero-point energy unless they say so. Against 9 binding energies of H, O and small molecules on Ru, Rh and Ir, derived from measurements, the mean absolute error was 0.33 eV (29% of the mean size) in rev-vdW-DF2, 0.49 (43%) in r²SCAN+rVV10, 0.33 (29%) in optB88-vdW and 0.29 (25%) in RPBE. In rev-vdW-DF2, all of them were too strong. RPBE's error is mostly that of NH₃ and two alkanes, which it binds too weakly or not at all. In rev-vdW-DF2, 7 differences between them of over 0.2 eV (0.61 on average) were 25% off, and 100% had the right sign. So rev-vdW-DF2 missed our pass mark (0.2 eV and 25%, with differences under 50% off and 85% right in sign). Trends between faces are barely tested. No measured case had a halogen, a precursor or a large ligand, or was on Mo or a compound. In all 26 whole reactions that were checked against tabulated enthalpies (of metal halides, carbonyls and RuO₄), all four methods put the way from the gaseous precursor to the film too far uphill, by a mean 1.6 to 1.9 eV a molecule (47% to 57% of the mean size). Their spread doesn't show this error, and how it's shared among the steps is unknown."], "members": [{"member": "Ru(0001)", "rev-vdW-DF2": 0.82, "r²SCAN+rVV10": 0.97, "optB88-vdW": 0.74, "RPBE": 0.96}, {"member": "Ru(10-11)", "rev-vdW-DF2": 0.66, "r²SCAN+rVV10": 0.7, "optB88-vdW": 0.72, "RPBE": 0.89}, {"member": "Ru(10-15)", "rev-vdW-DF2": 1.08, "r²SCAN+rVV10": 1.21, "optB88-vdW": 1.01, "RPBE": 0.91}], "agreement": {"margin": 0.05, "all methods but RPBE": {"on_each_member's_sign": {"agree": 3, "disagree": 0}, "on_each_pair's_order": {"agree": 2, "disagree": 0, "too_close_to_tell": 1}}, "all methods": {"on_each_member's_sign": {"agree": 3, "disagree": 0}, "on_each_pair's_order": {"agree": 0, "disagree": 0, "too_close_to_tell": 3}}, "r²SCAN+rVV10 against rev-vdW-DF2": {"on_each_member's_sign": {"agree": 3, "disagree": 0}, "on_each_pair's_order": {"agree": 3, "disagree": 0}, "mean_difference": 0.107, "mean_absolute_difference_as_percent_of_the_mean_size": 12.5, "mean_absolute_difference_in_changes_between_members_as_percent_of_their_mean_size": 26.2}, "optB88-vdW against rev-vdW-DF2": {"on_each_member's_sign": {"agree": 3, "disagree": 0}, "on_each_pair's_order": {"agree": 2, "disagree": 0, "too_close_to_tell": 1}, "mean_difference": -0.03, "mean_absolute_difference_as_percent_of_the_mean_size": 8.2, "mean_absolute_difference_in_changes_between_members_as_percent_of_their_mean_size": 33.3}, "RPBE against rev-vdW-DF2": {"on_each_member's_sign": {"agree": 3, "disagree": 0}, "on_each_pair's_order": {"agree": 1, "disagree": 0, "too_close_to_tell": 2}, "mean_difference": 0.0667, "mean_absolute_difference_as_percent_of_the_mean_size": 21.1, "mean_absolute_difference_in_changes_between_members_as_percent_of_their_mean_size": 95.2}}}, {"quantity": "the barrier, as the rise from the reactants to the highest of them, the top and the products, in eV", "methods_and_checks": ["Plane-wave PAW DFT. rev-vdW-DF2 made the structures and vibrations, from starts that learned potentials proposed, and r²SCAN+rVV10, optB88-vdW and RPBE are single points on those structures. optB88-vdW is close kin to rev-vdW-DF2, so their agreement shows little, and RPBE has no dispersion, so it binds large fragments too weakly. A star marks what is adsorbed. Each fragment is alone in its cell on a clean face, where a film that grows is crowded and rough. Energies are electronic, with no zero-point energy unless they say so. Against 15 barriers of small molecules on Ru, Rh, Ir and NiAl, derived from measurements (three are those of functionals that match molecular beams, one of them RPBE), the mean absolute error was 0.41 eV (46% of the mean size) in rev-vdW-DF2, 0.50 (55%) in r²SCAN+rVV10, 0.35 (39%) in optB88-vdW and 0.16 (18%) in RPBE. On average rev-vdW-DF2 put the 7 from the gas 0.56 eV (77%) too low, the 5 splittings on the surface 0.29 eV (31%) too low and the 3 recombinations 0.28 eV (22%) too high. In rev-vdW-DF2, 29 differences between them of over 0.2 eV (0.87 on average) were 58% off, and 86% had the right sign. So rev-vdW-DF2 missed our pass mark (0.2 eV and 25%, with differences under 50% off and 85% right in sign). RPBE met it. Trends between faces are barely tested. No measured case had a halogen, a precursor or a large ligand, or was on Mo or a silicide. In all 26 whole reactions that were checked against tabulated enthalpies (of metal halides, carbonyls and RuO₄), all four methods put the way from the gaseous precursor to the film too far uphill, by a mean 1.6 to 1.9 eV a molecule (47% to 57% of the mean size). Their spread doesn't show this error, and how it's shared among the steps is unknown."], "members": [{"member": "Ru(0001)", "rev-vdW-DF2": 2.1, "r²SCAN+rVV10": 2.38, "optB88-vdW": 1.99, "RPBE": 2.28}, {"member": "Ru(10-11)", "note": "On the lowest proposed path DFT couldn't converge this step's saddle, so the barrier is only an estimate, which may be too high or too low.", "rev-vdW-DF2": 1.87, "r²SCAN+rVV10": 2.01, "optB88-vdW": 1.88, "RPBE": 2.14}, {"member": "Ru(10-15)", "note": "The Ru–C distance is already 2.67 Å in the minimum before this saddle, which is past what counts as a bond. ", "rev-vdW-DF2": 2.38, "r²SCAN+rVV10": 2.64, "optB88-vdW": 2.29, "RPBE": 2.59}], "agreement": {"margin": 0.05, "all methods but RPBE": {"on_each_member's_sign": {"agree": 3, "disagree": 0}, "on_each_pair's_order": {"agree": 3, "disagree": 0}}, "all methods": {"on_each_member's_sign": {"agree": 3, "disagree": 0}, "on_each_pair's_order": {"agree": 3, "disagree": 0}}, "r²SCAN+rVV10 against rev-vdW-DF2": {"on_each_member's_sign": {"agree": 3, "disagree": 0}, "on_each_pair's_order": {"agree": 3, "disagree": 0}, "mean_difference": 0.227, "mean_absolute_difference_as_percent_of_the_mean_size": 10.7, "mean_absolute_difference_in_changes_between_members_as_percent_of_their_mean_size": 27.5}, "optB88-vdW against rev-vdW-DF2": {"on_each_member's_sign": {"agree": 3, "disagree": 0}, "on_each_pair's_order": {"agree": 3, "disagree": 0}, "mean_difference": -0.0633, "mean_absolute_difference_as_percent_of_the_mean_size": 3.3, "mean_absolute_difference_in_changes_between_members_as_percent_of_their_mean_size": 23.5}, "RPBE against rev-vdW-DF2": {"on_each_member's_sign": {"agree": 3, "disagree": 0}, "on_each_pair's_order": {"agree": 3, "disagree": 0}, "mean_difference": 0.22, "mean_absolute_difference_as_percent_of_the_mean_size": 10.4, "mean_absolute_difference_in_changes_between_members_as_percent_of_their_mean_size": 17.6}}}]}